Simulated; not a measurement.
{"formula": "Zr2MoRh", "space_group": "Fm-3m", "property": "relaxed structure and formation energy", "method": {"name": "r²SCAN", "program": "dft", "known_error": "On alloys and other crystals with few anions or none in our tests, it missed measured formation enthalpies by 0.05 eV per atom and volumes by 1.5% on average. Its competing phases and elements may have used any of our builds. Put on one zero, their energies agreed within 0.13 meV per atom in nine of ten, but about one magnetic run in fifty ended in another state."}, "notes": ["A learned potential took the relaxation's first steps, and DFT finished it. No distortion of lower symmetry was looked for, except any that an order of spins or orbitals brings, so the crystal may be unstable against one.", "The hull is built from a list of measured and predicted phases of these elements, in the same method. Most of those were relaxed by a learned potential and then loosely by DFT, which in a few left the potential's cell as it was.", "In our tests the cohesive energies of 22 transition metals missed by 0.4 eV per atom on average, and a compound carries its elements' errors in proportion.", "The states at the Fermi level are averaged over about 0.1 eV.", "The formation energy is relative to ω-Zr (lower in r²SCAN than its usual form), bcc Mo and fcc Rh.", "Our list of phases has no other structure of this formula, so none was compared."], "values": {"formation_energy_eV_per_atom": -0.448, "energy_above_hull_meV_per_atom": 40, "cohesive_energy_eV_per_atom": 6.06, "band_gap_eV": 0.0, "states_at_fermi_level_per_eV_per_atom": 0.74, "unenhanced_sommerfeld_coefficient_mJ_per_K2_per_mol_of_atoms": 1.76, "density_g_per_cm3": 8.86, "volume_Å3_per_atom": 17.86, "magnetic_order": "none", "dimensions_of_bonding": 3, "is_polar": false, "nearest_neighbours_Å": {"Zr–Mo": 2.85, "Zr–Rh": 2.85}, "neighbours": {"Zr": "4 Rh at 2.85 Å, 4 Mo at 2.85 Å and 6 Zr at 3.29 Å", "Mo": "8 Zr at 2.85 Å and 6 Rh at 3.29 Å", "Rh": "8 Zr at 2.85 Å and 6 Mo at 3.29 Å"}, "lowest_mixture_of_other_formulas": [{"formula": "ZrMo2", "space_group": "Fd-3m", "share_of_atoms": 0.375, "formation_energy_eV_per_atom": -0.13, "structure_is_from": "the Materials Project"}, {"formula": "Zr2Rh", "space_group": "I4/mmm", "share_of_atoms": 0.375, "formation_energy_eV_per_atom": -0.591, "structure_is_by_analogy": true}, {"formula": "ZrRh", "space_group": "Pnma", "share_of_atoms": 0.25, "formation_energy_eV_per_atom": -0.871, "structure_is_from": "the Materials Project"}], "energy_above_that_mixture_meV_per_atom": 40}, "structure": {"cell": {"a": 6.586}, "sites": [["Zr", "8c", 0.25, 0.25, 0.25], ["Mo", "4a", 0, 0, 0], ["Rh", "4b", 0.5, 0.5, 0.5]], "relaxed_in": "r²SCAN", "before_relaxation": {"source": "a calculated one from the Alexandria database", "space_group": "Fm-3m", "cell": {"a": 6.622}, "sites": [["Zr", "8c", 0.25, 0.25, 0.25], ["Mo", "4a", 0, 0, 0], ["Rh", "4b", 0.5, 0.5, 0.5]]}}, "notes_on_the_results": {"notes": ["The Zr₂Rh in the mixture lies 7 meV per atom below a measured form, which is in space group I4/mcm (COD 1524522).", "The relaxed crystal is itself among the listed phases, one built by analogy with a form of Hf₂MoRh.", "No lower state came from starting with parallel or opposed spins."]}, "run_times": {"relaxation_and_ground_state": ["The learned potential PET-MAD, first guess at the structure, which DFT may not use (4 atoms): 10 s on 4 vCPUs (Intel Xeon).", "r²SCAN single point, 8 runs: from 4 s (4 atoms, 5×5×5 k-mesh, spin-polarised) to 13 s (8 atoms, 256 k-points, spin-polarised, light settings) on 4 vCPUs (AMD EPYC), summing to 57 s.", "r²SCAN relaxation, 2 runs (4 atoms): 8 s (8×8×8 k-mesh, 5 steps) and 13 s (14×14×14 k-mesh, 4 steps) on 4 vCPUs (AMD EPYC).", "r²SCAN single point with band energies (4 atoms, 9×9×9 k-mesh, bands at 108 k-points): 7 s on 4 vCPUs (AMD EPYC).", "Together these used 6.3 vCPU-minutes."]}}